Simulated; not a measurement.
{"formula": "BiScSe3", "space_group": "P2_1/m", "property": "dielectric response", "method": {"name": "r²SCAN perturbation theory for the field, and r²SCAN+rVV10 finite displacements for the vibrations, at 0 K", "program": "dft", "known_error": "In our tests of r²SCAN on salts of Pb or Bi, without spin–orbit coupling, the static permittivity was typically 17% from the measured one and up to 68% (12 crystals), and the electronic permittivity was typically 26% too low where it was over 10 (6 crystals)."}, "notes": ["The indices and the reflectance, at normal incidence, hold well below the gap and above the vibrations, and the polarisability is by Clausius and Mossotti's relation. A single permittivity is a mean over directions, and the single index and the reflectance follow from the mean electronic permittivity. The principal indices are listed lowest first, and the birefringence is their spread.", "Tensors have x along a and y in the plane of a and b, and a Born tensor is that of the atom at its site's listed position, with a row for each direction of the field. An element's sites are numbered in the structure's order.", "The listed frequencies are harmonic, at Γ and transverse, with each degenerate set given once. Stability away from Γ wasn't calculated.", "The remaining notes are on the crystal's structure and ground state.", "Without spin–orbit coupling, the gap in r²SCAN+rVV10 of a compound of Pb, Bi or Po can be far wider than the real one, as it is in PbTe and Bi₂Te₃.", "With spin–orbit coupling a gap in r²SCAN+rVV10 is usually too narrow, so it needn't be nearer the real one than the gap without."], "caution": "Some of these results are doubtful; see the notes after them.", "values": {"static_permittivity": 30.9, "electronic_permittivity": 10.1, "ionic_permittivity": 20.8, "refractive_index": 3.19, "principal_refractive_indices": [2.876, 3.276, 3.383], "birefringence": 0.508, "reflectance_below_the_gap": 0.273, "electronic_polarisability_Å3_per_formula_unit": 24.6, "static_permittivity_tensor": [[18.2, 0, 9.7], [0, 32.6, 0], [9.7, 0, 42.0]], "electronic_permittivity_tensor": [[8.86, 0, 1.23], [0, 10.7, 0], [1.23, 0, 10.9]], "born_charges_e": [{"site": "Bi", "mean": 4.65, "tensor": [[2.54, 0, 1.16], [0, 5.15, 0], [1.27, 0, 6.26]]}, {"site": "Sc", "mean": 3.99, "tensor": [[4.41, 0, 0.39], [0, 4.53, 0], [0.03, 0, 3.03]]}, {"site": "Se1", "mean": -2.85, "tensor": [[-3.01, 0, -1.31], [0, -2.63, 0], [-1.08, 0, -2.93]]}, {"site": "Se2", "mean": -2.34, "tensor": [[-1.15, 0, -0.54], [0, -3.21, 0], [-0.75, 0, -2.67]]}, {"site": "Se3", "mean": -3.44, "tensor": [[-2.79, 0, 0.29], [0, -3.85, 0], [0.52, 0, -3.69]]}], "infrared_active_frequencies_cm-1": [43, 58, 68, 114, 122, 138, 139, 175, 182, 189, 195, 276], "permittivity_that_each_adds": [2.02, 2.64, 6.43, 3.08, 1.3, 0.41, 0.22, 0.09, 0.18, 1.96, 2.06, 0.39], "other_optical_frequencies_cm-1": [36, 47, 84, 95, 95, 116, 119, 121, 139, 149, 168, 184, 187, 209, 268], "highest_polar_longitudinal_frequency_cm-1": 295}, "structure": {"cell": {"a": 6.723, "b": 3.975, "c": 10.41, "beta": 100.09}, "sites": [["Bi", "2e", 0.1511, 0.25, 0.1483], ["Sc", "2e", 0.2656, 0.25, 0.5148], ["Se", "2e", 0.5364, 0.25, 0.3467], ["Se", "2e", 0.7367, 0.25, 1.0144], ["Se", "2e", 0.9466, 0.25, 0.6388]], "relaxed_in": "r²SCAN+rVV10", "starting_structure": "a calculated one from the Alexandria database"}, "ground_state": {"method": "r²SCAN+rVV10", "program": "dft", "energy_above_hull_meV_per_atom": 35, "magnetic_order": "none"}, "notes_on_the_results": {"notes": ["The least direct gap is only 1.44 eV in r²SCAN, whose gaps are usually too narrow, and spin–orbit coupling is left out, so the electronic permittivity and the figures that follow from it may be far off.", "Of the 20.8 that the ions add to the mean permittivity, 6.43 comes from the vibration at 68 cm⁻¹ (kinetic energy 56% Se and 39% Bi), 3.08 from that at 114 cm⁻¹ (85% Se and 11% Bi) and 2.64 from that at 58 cm⁻¹ (54% Se, 33% Bi and 13% Sc). The lowest vibration that adds 0.1 or more is at 43 cm⁻¹ (46% Se, 37% Bi and 17% Sc), and adds 2.02. The polar vibrations' mean frequency, weighted by what each adds and taken over inverse squares, is 75 cm⁻¹.", "The lowest optical vibration's kinetic energy is 71% Bi and 28% Se, and the highest one's 79% Sc and 19% Se.", "The structure's symmetry forbids piezoelectricity."]}, "run_times": {"this_property": ["r²SCAN+rVV10 finite-difference Γ-point phonons with their ground state (10 atoms, 80 k-points): 92 s on 16 vCPUs (AMD EPYC).", "r²SCAN DFPT permittivity and Born charges with their ground state (10 atoms, 80 k-points, further k-points of its own for the field's response): 34 s on 16 vCPUs (AMD EPYC).", "Together these used 34 vCPU-minutes."]}}